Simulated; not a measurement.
{"formula": "LuAgO2", "space_group": "R-3m", "property": "surface energy and band edges", "of": {"face": "(0 1 -1 2)", "termination": "O, with LuAg at 0.62 Å beneath it as cut"}, "method": {"name": "r²SCAN on a slab, with HSE06 for the band edges that are marked so", "program": "dft", "known_error": "In our tests on ten faces, ionisation energies were on average 0.4 eV off in HSE06 and 0.8 in r²SCAN, and up to 1.1 and 1.7 too low (MgO), and seven faces' affinities 0.3 and 0.4 eV off on average, and up to 0.9 and 1.2; the surface energy is untested."}, "notes": ["The band edges are the crystal's own, and leave out the face's states in the gap.", "The cut breaks 9.0 Lu–O (2.23 Å) bonds per nm², for the two new faces together.", "The slab is bare and stoichiometric. A learned potential (PET-OMat) chose its cut and starting positions, from which r²SCAN relaxed it, with its middle held. A reconstruction may have been missed.", "The remaining notes are on the crystal's structure and ground state.", "r²SCAN puts Cu's and Ag's filled d levels too high, so such a compound's gap is typically 0.8 to 1.5 eV too narrow, and can close."], "structure": {"cell": {"a": 3.4, "c": 18.7}, "sites": [["Ag", "3a", 0, 0, 0], ["Lu", "3b", 0, 0, 0.5], ["O", "6c", 0, 0, 0.1106]], "relaxed_in": "r²SCAN", "starting_structure": "a calculated one from the Materials Project", "slab": {"atoms": 32, "thickness_A": 22.5, "surface_cell": {"a": 3.4, "b": 6.54, "gamma": 90.0}}}, "values": {"surface_energy_J_per_m2": 0.84, "ionisation_energy_eV": 5.47, "electron_affinity_eV": 2.99, "ionisation_energy_hse06_eV": 6.09, "electron_affinity_hse06_eV": 2.59, "gap_at_face_eV": 2.3, "filled_surface_states_above_valence_top_eV": 0.18, "tensile_surface_stress_averaged_over_directions_N_per_m": 0.1, "outer_atoms_move_out_from_slab_middle_A": {"O": -0.14}}, "ground_state": {"method": "r²SCAN", "program": "dft", "energy_above_hull_meV_per_atom": 0, "magnetic_order": "none"}, "run_times": {"this_property": ["The learned potential PET-OMat, first guess at the structure, which DFT may not use (4 atoms): 8 s on 4 vCPUs (Intel Xeon).", "The learned potential PET-OMat, screening and relaxations of candidate slabs, 3 runs (at most 128 atoms): from 32 s (1 face) to 3.4 min (12 faces) on 16 vCPUs (AMD EPYC), summing to 5.6 min.", "r²SCAN relaxation in a fixed cell, 6 runs (cell with vacuum): from 14 s (24 atoms, 15 k-points, 6 steps) to 50 s (80 atoms, 6 k-points, 4 steps) on 16 vCPUs (Intel Xeon), summing to 2.7 min.", "r²SCAN single point, 7 runs: from 8 s (4 atoms, 216 k-points) to 43 s (24 atoms, 24 k-points, cell with vacuum) on 4 vCPUs (Intel Xeon), summing to 2.5 min.", "r²SCAN single point, 5 runs (cell with vacuum): from 11 s (32 atoms, 24 k-points) to 82 s (80 atoms, 9 k-points) on 16 vCPUs, summing to 3.2 min.", "r²SCAN single point with band energies, 3 runs (cell with vacuum): from 50 s (32 atoms, 24 k-points, bands at 28 k-points) to 3.1 min (80 atoms, 9 k-points, bands at 20 k-points) on 16 vCPUs (Intel Xeon), summing to 5.0 min.", "r²SCAN single point with band energies, 2 runs (4 atoms, bands at 1 k-point): 5 s (196 k-points) and 5 s (108 k-points) on 4 vCPUs (Intel Xeon).", "HSE06 single point with band energies (4 atoms, 196 k-points, bands at 3 k-points): 6 s on 16 vCPUs (AMD EPYC).", "HSE06 single point, 3 runs (cell with vacuum): from 38 s (24 atoms, 12 k-points) to 2.7 min (56 atoms, 4 k-points) on 16 vCPUs (Intel Xeon), summing to 4.3 min.", "Together these used 5.8 vCPU-hours.", "These runs were for 3 cuts of its faces together."]}}